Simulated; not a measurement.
{"formula": "Nb2PtAu2", "space_group": "Immm", "property": "Bader charges", "method": {"name": "r²SCAN, with Bader's analysis of the density", "program": "our DFT code", "known_error": "In our tests on over 100 crystals, our DFT code's and VASP's mean charges of an element differed by 0.01 e in the median, and by about 0.3 e at most, in perchlorates, where our DFT code's match a calculation with all the electrons."}, "notes": ["A Bader charge is not an oxidation state: in a salt it's usually smaller, and in an alloy it also counts how the atoms share the space.", "Our own script averages the atoms' charges, and gives any maximum of the density on a bond between two like atoms of a non-metal or metalloid to those atoms.", "Electrons between the atoms, as in an electride, count as an atom's unless the density has a maximum there.", "The values leave out spin–orbit coupling."], "structure": {"cell": {"a": 2.863, "b": 4.11, "c": 14.339}, "sites": [["Nb", "4i", 0, 0, 0.4037], ["Pt", "2a", 0, 0, 0], ["Au", "4i", 0, 0, 0.1987]], "relaxed_in": "r²SCAN", "starting_structure": "a calculated one from the Alexandria database"}, "values": {"mean_charges_e": {"Nb": 1.17, "Pt": -1.15, "Au": -0.59}, "mean_basin_volumes_Å3": {"Nb": 13.7, "Pt": 19.6, "Au": 18.7}}, "ground_state": {"method": "r²SCAN", "program": "our DFT code", "energy_above_hull_meV_per_atom": 38, "magnetic_order": "none"}, "run_times": {"this_property": ["Our DFT code, r²SCAN single point with Bader charges (5 atoms, 1,200 k-points): 21 s on 4 vCPUs (AMD EPYC)."]}}